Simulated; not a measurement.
{"formula": "TaV", "space_group": "Cmcm", "property": "optical response and colour of a metal", "method": {"name": "r²SCAN", "program": "dft", "known_error": "In our tests on 21 metals, its reflectance near 633 nm missed the measured one by 4 percentage points in the median, but by 19 to 28 in copper, TiN and AuAl₂, and in an earlier test by 38 in VN."}, "notes": ["The spectrum is that of independent particles, without local fields or spin–orbit coupling. The free electrons' damping isn't calculated, but taken as 0.1 eV. The transitions between bands are smeared by 0.1 eV, and their lifetimes, which would smooth peaks and dips, are left out.", "A reflectance is a flat surface's at normal incidence, and the colour is that of its mirror reflection in daylight. They and ε are means over polarisations. The film is free-standing and has that mean ε, and the sunlight is AM1.5G. The sphere is far smaller than the wavelength, and a value for a range is a mean over photon energy.", "The lowest plasmon is taken as the first energy at which ε₁ rises through zero with an ε₂ under 2, or under 5 if that zero is sharp. The strongest peak of energy loss can lie far higher. Over 8 eV ε₁ often grazes zero, so the plasmon can be many eV wide, and another zero could have counted. Its energy hasn't been tested against measurement."], "values": {"unscreened_plasma_energy_of_free_electrons_eV": 2.95, "least_unscreened_plasma_energy_over_polarisations_eV": 2.41, "polarisation_of_plasmon_and_onset": "along b", "lowest_plasmon_eV": 21.41, "interband_onset_eV": null, "reflectance_percent": {"450 nm": 62, "550 nm": 64, "633 nm": 62, "650 nm": 61}, "permittivity_at_633_nm": {"ε1": 7.3, "ε2": 40}, "interband_ε2": {"0.5 eV": 60, "0.75 eV": 51, "1 eV": 45, "1.25 eV": 41, "1.5 eV": 39, "2 eV": 40, "3 eV": 19, "5 eV": 12}, "colour_CIELAB": {"L*": 84, "a*": -2, "b*": 1, "C*": 2}, "sunlight_absorbed_by_an_opaque_piece_percent": 38, "daylight_through_a_10_nm_film_percent": 11, "width_of_hyperbolic_range_eV": 0.0, "absorption_of_a_small_sphere_in_water_um2_per_um3": {"400 to 700 nm": 9.5, "700 to 1350 nm": 3.2}, "mean_interband_ε2_from_800_to_2500_nm": 46}, "structure": {"cell": {"a": 5.114, "b": 9.035, "c": 8.226}, "sites": [["Ta", "4c", 0, 0.1732, 0.25], ["Ta", "8f", 0, 0.3348, 0.5617], ["V", "4a", 0, 0, 0], ["V", "8g", 0.2486, 0.4181, 0.25]], "relaxed_in": "r²SCAN", "starting_structure": "a calculated one from the Open Quantum Materials Database"}, "ground_state": {"method": "r²SCAN", "program": "dft", "energy_above_hull_meV_per_atom": 40, "magnetic_order": "none"}, "notes_on_the_results": {"notes": ["The free electrons' plasma energy is 2.95 eV (3.0 along a, 3.4 along b and 2.4 along c). The plasmon is given for light polarised along b, where the crystal conducts best. That polarisation's ε₁ first rises through zero at 0.63 eV, but with an ε₂ of 51 that is too damped to count as a plasmon. The lowest zero that is sharp, or has little loss, is the plasmon at 21.41 eV.", "For light polarised along b, the ε₂ of the transitions between bands is already over 1 at 0.3 eV, the lowest energy that is looked at, so no onset is given. A clear window, in which it stays under 1 just above the plasmon, is looked for only where the plasmon lies under 5 eV.", "The absorption of a small sphere of it in water has no strong, clear peak between 0.5 and 5 eV, but rises to 45 μm² per μm³ by 5 eV. The sphere's plasmon needs ε₁ near −3.5 and a small ε₂.", "From 0.31 eV to 0.63 eV, ε₁ is negative for one polarisation and positive for another, and that is the widest of several such stretches. But to count as hyperbolic it has to be larger in size than ε₂ in both, and no such range is 0.05 eV wide. Within that stretch it comes nearest at 0.48 eV, where ε is −22 + 76i along a, −34 + 67i along b and 31 + 64i along c.", "The remaining notes are on the crystal's structure and ground state.", "Another structure of this formula, one from OQMD in space group P6_3/mmc, lies 17 meV per atom below the crystal."]}, "run_times": {"this_property": ["r²SCAN single point with independent-particle optics (12 atoms, 400 k-points, 200-point k-mesh for the optics, 198 bands, k·p interpolation between the k-points): 4.1 min on 4 vCPUs (Intel Xeon)."]}}